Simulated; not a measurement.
{"material": "amorphous Zr₆₅Cu₃₅", "family": "amorphous metals", "design": {"base": "Cu", "second": "Zr", "second_percent": 65, "third": null, "third_percent": 0, "fourth": null, "fourth_percent": 0}, "nominal_atomic_percent": {"Cu": 35.0, "Zr": 65.0}, "method": "One cell of this glass, which learned potentials quenched from the melt and DFT then relaxed. One cell's values scatter about the glass's. So fast a quench leaves more disorder than a real glass has, and the composition may really crystallise or unmix. VASP then calculated the cells in r²SCAN at one k-point, without spin. A cell counts as relaxed if no force is over 0.15 eV/Å. For the moduli, our DFT code relaxed the atoms of this cell further, to a tolerance of 0.01 eV/Å, in r²SCAN at one k-point, at VASP's volume and with spin treated as in VASP. No atom moved by more than 0.04 Å. Our DFT code then relaxed the atoms again under each of six strains, at ±1%. A cell gives no moduli if an atom then moves by over 0.15 Å. One k-point is coarse for a metal, so a finer mesh could move the moduli either way. The moduli are Voigt's averages, an upper bound. Neighbours are counted within the mean of their solid-angle shells, and their means are over the atoms. The mean bond length averages each kind of bond's median. The formation energy is from the elements' crystals and molecules, whose runs had their own cutoff and k-meshes, with no correction.", "check_against_measurements": {"summary": "Against measurements on amorphous metals, this method's mean error, and its root-mean-square error in a change, were: density 3% high and 9% (31 cases); Young's modulus 9% low and 17% (58 cases, and 2 with no value). Over amorphous materials of all sorts, they were 1% high and 2% for 50 bond lengths, and 1% high and 13% for 53 coordination numbers. No formation energy or thermal conductivity was compared. Magnetisations were compared almost only for alloys rich in Fe, Co and Ni. The spins start parallel, so a dilute alloy can keep a moment here and really be no ferromagnet, as Co₄₅Y₅₅ did, with 0.12 T. Moduli for which DFT relaxed the atoms under strain, as here, weren't compared with measurements. In those that were, a learned potential proposed how the atoms shift, which relaxes them less fully, and so gives stiffer values. So this record's method is probably further below measured moduli, on average, than that comparison shows.", "properties": {"density": {"bar": "missed, with an error in a change of 9%, against a bar of 5.5% and 80% for predicting no change", "least_change_taken_as_resolved": "10%"}, "Young's modulus": {"bar": "unchecked", "least_change_taken_as_resolved": "22%"}}}, "atoms_in_the_cell": {"Cu": 36, "Zr": 66}, "density_g_per_cm3": 7.076, "youngs_modulus_gpa": 62.695, "mean_coordination": 12.078, "mean_bond_length_angstrom": 2.993, "formation_energy_ev_per_atom": -0.013, "bulk_modulus_gpa": 107.621, "shear_modulus_gpa": 22.345, "failures": [], "structure_from_the_learned_potential": {"cubic_cell_side_angstrom": 12.49, "positions_angstrom": {"Cu": [[0.582, 6.549, 5.319], [5.548, 12.48, 6.653], [9.257, 0.237, 5.604], [0.04, 2.591, 1.457], [9.752, 7.466, 9.149], [9.212, 8.521, 6.989], [5.549, 2.284, 7.911], [0.388, 4.872, 0.41], [2.389, 4.611, 1.816], [11.533, 7.244, 7.16], [5.494, 1.374, 2.705], [2.74, 12.03, 0.514], [7.994, 12.192, 1.644], [7.575, 4.794, 0.25], [5.092, 8.926, 1.074], [4.532, 10.768, 11.585], [5.75, 7.82, 6.316], [6.652, 6.582, 11.375], [8.696, 10.056, 4.956], [7.196, 1.714, 6.171], [4.235, 7.699, 8.263], [4.295, 5.845, 6.555], [1.585, 7.645, 10.434], [10.653, 6.046, 4.88], [5.474, 9.618, 9.293], [11.854, 2.969, 11.414], [10.21, 3.094, 2.362], [7.149, 2.687, 4.0], [5.469, 6.426, 4.246], [2.655, 0.092, 10.583], [0.451, 0.799, 11.967], [9.35, 2.49, 11.337], [7.753, 3.448, 8.028], [0.807, 9.117, 6.714], [2.285, 6.363, 0.019], [9.042, 1.27, 3.339]], "Zr": [[10.256, 4.703, 0.293], [10.392, 3.096, 8.885], [3.785, 12.053, 4.53], [11.686, 1.581, 4.048], [4.648, 2.38, 5.264], [10.559, 10.764, 6.878], [11.681, 5.574, 9.778], [2.776, 3.807, 7.478], [2.785, 9.905, 9.609], [8.393, 5.088, 10.129], [4.806, 4.499, 12.164], [7.607, 2.396, 1.238], [5.597, 12.224, 9.477], [0.95, 7.154, 2.567], [8.115, 9.634, 2.216], [4.903, 1.19, 12.426], [3.833, 6.875, 2.121], [3.134, 0.491, 7.666], [9.968, 10.471, 12.334], [10.513, 0.922, 0.799], [12.177, 7.442, 12.201], [7.023, 10.355, 6.979], [11.627, 1.139, 7.082], [6.618, 4.699, 5.994], [11.413, 8.624, 4.748], [0.697, 11.424, 8.287], [9.366, 5.697, 7.19], [12.25, 4.305, 6.692], [5.527, 9.355, 4.015], [2.463, 9.156, 0.241], [0.672, 11.378, 5.074], [1.665, 1.938, 5.484], [0.742, 12.366, 2.115], [8.365, 0.663, 8.262], [10.85, 0.217, 10.107], [6.824, 2.567, 10.544], [0.923, 2.09, 9.332], [6.898, 9.513, 11.693], [3.059, 7.736, 5.094], [12.118, 9.608, 1.822], [3.668, 10.008, 6.803], [10.41, 11.398, 3.426], [0.427, 10.781, 11.45], [2.729, 4.772, 4.541], [6.944, 6.929, 1.658], [8.632, 4.875, 3.371], [10.23, 7.199, 2.239], [9.216, 7.546, 11.774], [9.472, 3.019, 5.675], [5.22, 11.377, 1.714], [7.012, 12.205, 4.227], [8.019, 7.522, 4.734], [4.351, 7.547, 11.001], [8.877, 10.275, 9.486], [12.258, 4.515, 3.29], [1.755, 6.873, 7.823], [7.904, 12.477, 11.481], [2.124, 2.731, 12.331], [7.059, 7.61, 8.734], [5.369, 4.214, 2.695], [2.569, 9.884, 3.012], [2.863, 2.04, 2.675], [11.923, 8.898, 9.272], [5.268, 5.085, 9.031], [2.327, 5.012, 10.254], [3.892, 2.524, 9.975]]}}, "structure_relaxed_by_dft": {"cubic_cell_side_angstrom": 12.493, "positions_angstrom": {"Cu": [[0.576, 6.429, 5.311], [5.543, 0.021, 6.679], [9.222, 0.271, 5.616], [0.09, 2.528, 1.469], [9.809, 7.375, 9.267], [9.347, 8.543, 7.131], [5.55, 2.289, 7.893], [0.365, 4.835, 0.355], [2.364, 4.596, 1.772], [11.568, 7.162, 7.18], [5.519, 1.382, 2.71], [2.764, 12.087, 0.294], [7.969, 12.128, 1.627], [7.542, 4.808, 0.323], [5.077, 8.95, 1.132], [4.618, 10.77, 11.608], [5.655, 7.888, 6.32], [6.678, 6.576, 11.359], [8.722, 10.012, 5.011], [7.156, 1.752, 6.154], [4.225, 7.737, 8.371], [4.268, 5.966, 6.547], [1.602, 7.705, 10.441], [10.651, 6.011, 4.909], [5.581, 9.571, 9.4], [11.837, 2.956, 11.436], [10.192, 3.054, 2.353], [7.177, 2.682, 3.977], [5.406, 6.453, 4.224], [2.586, 0.159, 10.45], [0.471, 0.759, 11.848], [9.356, 2.432, 11.395], [7.705, 3.501, 8.017], [0.81, 9.198, 6.806], [2.252, 6.345, 0.009], [9.053, 1.209, 3.315]], "Zr": [[10.217, 4.729, 0.306], [10.341, 3.071, 8.97], [3.864, 11.996, 4.532], [11.68, 1.47, 4.019], [4.608, 2.412, 5.242], [10.572, 10.845, 6.851], [11.792, 5.494, 9.783], [2.823, 3.894, 7.379], [2.84, 9.987, 9.648], [8.413, 5.092, 10.152], [4.81, 4.455, 12.09], [7.631, 2.373, 1.249], [5.553, 12.213, 9.447], [0.906, 7.104, 2.584], [8.172, 9.569, 2.336], [4.949, 1.249, 12.427], [3.77, 6.898, 2.076], [3.051, 0.53, 7.57], [9.917, 10.441, 12.411], [10.591, 0.833, 0.817], [12.151, 7.428, 12.143], [7.045, 10.378, 7.002], [11.592, 1.184, 7.112], [6.55, 4.69, 5.902], [11.428, 8.597, 4.832], [0.658, 11.527, 8.433], [9.325, 5.665, 7.17], [12.2, 4.288, 6.771], [5.547, 9.333, 4.016], [2.437, 9.189, 0.216], [0.75, 11.382, 5.105], [1.615, 2.027, 5.429], [0.838, 12.267, 2.044], [8.314, 0.665, 8.26], [10.857, 0.215, 10.048], [6.839, 2.553, 10.548], [0.874, 2.312, 9.247], [6.934, 9.51, 11.786], [2.919, 7.834, 5.072], [12.1, 9.531, 1.818], [3.683, 10.032, 6.835], [10.469, 11.361, 3.469], [0.282, 10.705, 11.467], [2.834, 4.842, 4.459], [6.911, 6.953, 1.712], [8.637, 4.878, 3.365], [10.249, 7.177, 2.315], [9.172, 7.559, 11.925], [9.464, 3.013, 5.658], [5.13, 11.415, 1.75], [7.016, 12.19, 4.256], [8.012, 7.479, 4.865], [4.398, 7.593, 11.093], [8.943, 10.23, 9.49], [12.266, 4.449, 3.27], [1.776, 6.914, 7.808], [7.957, 0.018, 11.432], [2.109, 2.737, 12.273], [7.133, 7.593, 8.581], [5.37, 4.249, 2.608], [2.577, 9.845, 3.012], [2.905, 2.041, 2.616], [11.941, 8.92, 9.215], [5.315, 5.139, 9.048], [2.412, 5.088, 10.204], [3.842, 2.489, 9.905]]}}, "run_times": ["tight r²SCAN relaxation in our DFT code, 5 runs (97 to 102 atoms): 60 to 200 s each on 16 vCPUs (AMD EPYC, Intel Xeon).", "r²SCAN relaxations in our DFT code at a strain of each sign, 21 runs (97 to 102 atoms): 78 to 286 s each on 16 vCPUs (AMD EPYC, Intel Xeon)."]}